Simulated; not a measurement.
{"property": "XPS core-level shifts at a defect", "host": "β-Ga₂O₃", "formula": "Ga2O3", "space_group": "C2/m", "defect": "Li on a site of Ga next to Zr on a site of Ga", "symbol": "Li_Ga–Zr_Ga(-1)", "charge": -1, "series": ["Core-level shifts of Zr in β-Ga₂O₃", "Core-level shifts of Li in β-Ga₂O₃", "Core-level shifts of the host's atoms around a guest on a site of Ga next to Zr on a site of Ga in β-Ga₂O₃"], "method": "Every value is calculated by DFT, and not measured, in the plane-wave PAW program VASP 6.6.1. The cell has 170 sites, on a lattice from r²SCAN in our DFT code, with one mean-value k-point, a cutoff of 410 eV, a finer grid for the density than usual and the PAW files Ga_d_GW, Li_GW, O and Zr_sv. The start is the lowest state of this charge in an earlier search of many sites, shapes and spins, in r²SCAN and HSE06. Its relaxation is in the meta-GGA r²SCAN, as a closed shell. That state's bonds, charges and core levels are used to choose at most three atoms, within 5.5 Å of the defect. On that structure, r²SCAN, the screened hybrid HSE06 and the GGA PBEsol give each one's binding energy as the difference of two total energies (ΔSCF), without and with a whole core hole. Its electron leaves the cell, the valence electrons relax, and the atoms and the other core electrons are held. The hole has no spin, and there is no spin–orbit coupling. Such an energy holds a constant of the PAW file, so only its shift is given, from a reference in the same supercell. Our own code aligns each cell with the perfect one by its far atoms' core levels, and takes out the potential of a charged defect's images, as Kumagai and Oba's point charges (Phys. Rev. B 89, 195205) in the crystal's calculated static permittivity. Bader charges are from critic2, with the smooth valence density summed in the whole density's basins, so they can differ from all-electron ones. The warm-ups start from neutral atoms' density, which in a charged cell draws a harmless warning from VASP's mixer (BRMIX).", "definitions": "A positive shift is to a higher binding energy. It's that between two peaks of one sample, with one Fermi level, in the limit of few defects. A defect that moves the Fermi level also moves all the peaks together, which isn't counted. A charged defect's own potential is counted, with no screening by free carriers or by a nearby defect of the other sign. The initial-state part is from the Kohn–Sham core level in the ground state, and the screening part is the rest, which is negative where the electrons screen the hole better than at the reference. The final state is the one that an SCF with a closed shell reached, and there are no satellites, widths or intensities. Few atoms lie beside a dilute defect, so a shift doesn't show that its peak could be seen. A small v is a vacancy.", "lab_check": "This method missed its lab check, whose mark was a mean miss of 25%. On 36 shifts of a host's atom with one or two known bonds changed, r²SCAN's mean miss was 0.63 eV, or 56% of the measured shifts' mean size (59% in HSE06 and 52% in PBEsol). Of the 34 that were measured at 0.3 eV or more, it gave 33 the right sign and 1 almost no shift, but it gave the smaller shift of Si–H in silicon the wrong sign. All are lines of O, C, Si, Ge or As, so no metal's line was checked, and none was measured at a lone defect in a bulk crystal. They are of the same bond at a surface, at an interface or in a film, where its strain, screening and charge differ. Our shift was too large in 13 of the 14 where our defect was charged (mostly O–H), and too small in 15 of the 22 where it was neutral. On 6 shifts between two forms of a guest, mostly in heavily doped or implanted samples, r²SCAN's mean miss was 2.55 eV (89%), with every sign right. Most of that miss is from two shifts in SiO₂ between forms of opposite charge, which it made about 2.5 times too large.", "known_error": "In our tests in r²SCAN, a cell about twice as large moved 35 shifts at 16 charged defects by a mean 0.02 eV (1.5% of their mean size) and at most 0.08, and 12 shifts at 6 neutral ones by a mean 0.04 eV (6%) and at most 0.15, at a deep defect in silicon. A cutoff of 600 eV with harder PAW files for the light elements moved 20 shifts by a mean 0.01 eV (0.7%). Like atoms' core levels in the perfect cells differ by up to 0.04 eV, and mostly by under 0.01, so a shift of under 0.1 eV means little. Searching 61 defects again, with three times the random moves, found a lower state at 7 of their 183 stable charges (4%).", "lines": [{"line": "Zr 3d", "atom": "Zr1", "which": "the defect's own Zr", "neighbours_in_r²SCAN": "6 O at 1.94 to 2.28 Å", "Bader_charge_in_r²SCAN_e": 2.65, "against": "the line of Zr_Ga(+1) in the same crystal", "shift_eV": {"r²SCAN": -1.1, "HSE06": -1.14, "PBEsol": -1.06}, "agreement_between_methods": "The three methods agree on the sign. They span 0.08 eV, or 7% of their mean size.", "parts_in_r²SCAN_eV": {"initial_state": -1.15, "screening": 0.05}, "alignment_and_images_included_in_r²SCAN_eV": -0.68, "reference_sites_in_r²SCAN": [{"neighbours": "6 O at 2.02 to 2.18 Å", "Bader_charge_e": 2.68}]}, {"line": "Li 1s", "atom": "Li2", "which": "the defect's own Li", "neighbours_in_r²SCAN": "6 O at 1.95 to 2.36 Å", "Bader_charge_in_r²SCAN_e": 0.87, "against": "the line of Li_Ga(-2) in the same crystal", "shift_eV": {"r²SCAN": 0.58, "HSE06": 0.58, "PBEsol": 0.56}, "agreement_between_methods": "The three methods agree on the sign. They span 0.02 eV, or 3% of their mean size.", "parts_in_r²SCAN_eV": {"initial_state": 0.6, "screening": -0.02}, "alignment_and_images_included_in_r²SCAN_eV": 0.39, "reference_sites_in_r²SCAN": [{"neighbours": "6 O at 1.98 to 2.26 Å", "Bader_charge_e": 0.87}]}, {"line": "O 1s", "atom": "O3", "which": "the O whose bonds the defect changes most, or one of several such, which is on or near a site of its own, 1.9 Å from the nearest part of the defect", "neighbours_in_r²SCAN": "1 Ga at 1.81 Å, 1 Zr at 1.94 Å and 1 Li at 2.14 Å", "Bader_charge_in_r²SCAN_e": -1.28, "against": "the line of O on the same kind of site in the perfect crystal", "shift_eV": {"r²SCAN": -0.72, "HSE06": -0.74, "PBEsol": -0.71}, "shift_from_the_mean_line_of_all_its_sites_eV": {"r²SCAN": -0.94, "HSE06": -0.97, "PBEsol": -0.93}, "agreement_between_methods": "The three methods agree on the sign. They span 0.03 eV, or 4% of their mean size.", "parts_in_r²SCAN_eV": {"initial_state": -0.65, "screening": -0.07}, "alignment_and_images_included_in_r²SCAN_eV": -0.3, "reference_sites_in_r²SCAN": [{"share": 0.33, "neighbours": "4 Ga at 1.87 to 2.08 Å", "Bader_charge_e": -1.31, "shift_from_the_mean_eV": 0.1}, {"share": 0.33, "neighbours": "3 Ga at 1.84 to 1.94 Å", "Bader_charge_e": -1.3, "shift_from_the_mean_eV": 0.12}, {"is_this_atom's": true, "share": 0.33, "neighbours": "3 Ga at 1.84 to 1.94 Å", "Bader_charge_e": -1.3, "shift_from_the_mean_eV": -0.22}]}], "structure_in_r²SCAN": {"shape": "One Zr lies on a 6-fold site of Ga, with 6 O at 1.94 to 2.28 Å. One Li lies on a 6-fold site of Ga, with 6 O at 1.95 to 2.36 Å. Those two atoms are 3.05 Å apart. The site of Ga that holds Zr is of kind 2 of 2, which has 6 O at 1.94 to 2.07 Å in the perfect crystal. The site of Ga that holds Li is of kind 2 of 2, which has 6 O at 1.94 to 2.07 Å in the perfect crystal.", "largest_force_eV_per_Å": 0.03, "triplet_above_the_closed_shell_at_this_structure_and_k_point_eV": 3.55, "nearest_and_most_shifted_atoms": {"columns": "atom, x, y and z (Å from the defect's middle), Bader charge (e), and initial-state shift (eV; Ga 2p, Li 1s, O 1s and Zr 3d) from its own site in the perfect crystal, or for one of the defect's own atoms from its reference", "rows": ["Zr1 -0.013 1.523 -0.014 +2.65 -1.15", "Li2 0.013 -1.523 0.014 +0.87 +0.60", "O3 0.478 0.127 -1.265 -1.28 -0.65", "O4 0.489 -3.021 -1.149 -1.31 -1.38", "O5 -1.937 -1.353 -0.311 -1.30 -1.22", "O6 -2.040 1.645 -0.325 -1.32 -0.09", "O7 -0.141 0.232 1.586 -1.32 -0.78", "O8 0.337 3.249 -1.150 -1.32 -0.15", "O9 1.946 -1.366 0.848 -1.31 -1.05", "O10 -0.148 -3.033 1.504 -1.31 -1.08", "O11 1.982 1.696 0.750 -1.34 -0.37", "O12 -0.156 3.243 1.478 -1.34 -0.33", "Ga13 0.015 -4.379 0.052 +1.99 -0.71", "Ga14 1.691 -2.888 2.122 +2.00 -0.59", "Ga15 1.737 0.077 2.185 +2.00 -0.44", "Ga16 -0.096 -2.924 -2.835 +1.89 -0.58"]}, "references": {"Li_Ga(-2)": "One Li lies on a 6-fold site of Ga, with 6 O at 1.98 to 2.26 Å. The site of Ga that holds Li is of kind 2 of 2, which has 6 O at 1.94 to 2.07 Å in the perfect crystal.", "Zr_Ga(+1)": "One Zr lies on a 6-fold site of Ga, with 6 O at 2.02 to 2.18 Å. The site of Ga that holds Zr is of kind 2 of 2, which has 6 O at 1.94 to 2.07 Å in the perfect crystal."}, "primitive_cell_Å": ["0.0000 3.0398 0.0000", "-1.3888 0.0000 5.6410", "6.1283 -1.5199 0.0022"], "supercell_matrix": [[-2, -2, -1], [-4, 1, 0], [1, -1, -2]], "nearest_image_Å": 12.6}, "run_times": ["r²SCAN relaxation in VASP, with core levels and a triplet's single point, 3 runs (170 atoms): 1,547 to 1,922 s each on 16 vCPUs (AMD EPYC, Intel Xeon).", "r²SCAN relaxation of the perfect cell in VASP, with core levels (170 atoms): 1,010 s on 16 vCPUs (AMD EPYC).", "r²SCAN single point in VASP, and its Bader charges in critic2, 4 runs (170 atoms): 424 to 638 s each on 16 vCPUs (AMD EPYC).", "r²SCAN single points without a core hole and with each, in VASP, from a semilocal warm-up, 4 runs (170 atoms): 1,237 to 1,673 s each on 16 vCPUs (AMD EPYC).", "HSE06 single point without a core hole, in VASP, from a semilocal warm-up, 4 runs (170 atoms): 2,161 to 3,447 s each on 16 vCPUs (AMD EPYC).", "HSE06 single point with a core hole, in VASP, from a semilocal warm-up, 8 runs (170 atoms): 2,289 to 3,119 s each on 16 vCPUs (AMD EPYC, Intel Xeon).", "PBEsol single points without a core hole and with each, in VASP, from a semilocal warm-up, 4 runs (170 atoms): 421 to 837 s each on 16 vCPUs (AMD EPYC, Intel Xeon).", "PBEsol single point without a core hole, in VASP, from a semilocal warm-up (170 atoms): 371 s on 16 vCPUs (AMD EPYC)."]}